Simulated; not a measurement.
{"material": "amorphous Ti₆₅Pb₁₉Nb₁₆ oxide", "nominal_atomic_percent": {"Nb": 5.54, "O": 65.4, "Pb": 6.57, "Ti": 22.49}, "how_its_cells_were_made": "The learned potential PET-MAD-S 1.6 cooled 6 melts of about 100 atoms (starting temperature 2900 to 3800 K) at 65 to 83 K/ps, with its pressure corrected to DFT's, to 45% of their starting temperature, and then to 300 K in a few ps. VASP, in r²SCAN+rVV10 without spin, then relaxed each glass's atoms and volume at 0 K. Springs kept the hot anions from pairing. So fast a quench leaves more disorder than a real glass has, and the composition may really crystallise or unmix.", "cell": "Number 4 of 6. One cell's values scatter about the glass's.", "atoms_in_the_cell": {"Nb": 6, "O": 65, "Pb": 6, "Ti": 22}, "structure": {"method": "A learned potential's quench, last relaxed in r²SCAN+rVV10 by our DFT code.", "cubic_cell_side_angstrom": 10.763, "positions_angstrom": {"Nb": [[0.91, 7.96, 7.94], [6.51, 7.92, 3.47], [4.66, 6.55, 10.38], [6.92, 1.88, 2.38], [2.49, 3.64, 1.62], [8.35, 3.44, 7.21]], "O": [[6.9, 4.55, 6.44], [4.25, 7.29, 3.72], [2.92, 3.84, 3.41], [6.69, 10.7, 9.59], [5.37, 8.24, 9.83], [7.53, 4.1, 9.01], [8.93, 2.14, 5.83], [10.62, 7.19, 1.32], [3.73, 4.17, 7.13], [4.71, 4.62, 4.94], [2.96, 5.88, 9.76], [7.29, 1.88, 7.52], [5.84, 9.41, 4.31], [3.46, 9.93, 2.97], [0.94, 0.39, 4.89], [7.98, 8.32, 2.47], [9.08, 9.96, 5.61], [9.88, 3.29, 8.41], [9.89, 1.79, 10.63], [6.95, 2.33, 0.55], [10.58, 5.97, 4.04], [7.91, 8.72, 10.48], [4.88, 7.03, 6.18], [5.45, 8.42, 1.71], [1.32, 1.15, 9.87], [1.07, 2.39, 1.83], [3.31, 0.31, 8.17], [1.51, 8.29, 4.54], [3.27, 7.79, 0.47], [2.05, 7.06, 2.35], [1.29, 3.78, 5.75], [5.36, 5.85, 8.59], [7.29, 10.68, 1.57], [7.82, 6.85, 7.73], [5.8, 0.49, 6.04], [7.69, 7.4, 5.03], [8.41, 2.95, 2.72], [6.35, 6.03, 3.04], [0.97, 9.73, 6.92], [0.63, 7.12, 9.78], [9.95, 0.7, 2.47], [1.1, 1.65, 7.35], [8.84, 6.25, 10.19], [2.34, 5.95, 5.29], [9.73, 8.6, 8.71], [2.62, 7.79, 7.23], [1.76, 9.2, 9.31], [5.02, 1.07, 2.96], [3.31, 1.76, 5.44], [9.4, 0.43, 8.32], [1.29, 4.81, 0.67], [3.95, 5.22, 1.39], [7.46, 9.47, 7.34], [5.81, 3.46, 2.78], [10.06, 9.8, 0.6], [6.31, 5.85, 0.13], [3.57, 2.34, 0.86], [0.83, 5.95, 7.57], [3.49, 9.85, 5.66], [7.49, 0.89, 4.09], [9.56, 4.67, 6.13], [10.21, 9.01, 3.4], [2.03, 10.73, 1.06], [10.35, 7.68, 6.3], [4.46, 10.59, 0.19]], "Pb": [[8.89, 3.74, 0.44], [8.22, 5.02, 4.19], [5.81, 2.07, 9.31], [4.98, 9.24, 7.54], [1.93, 4.22, 8.6], [10.58, 2.29, 4.16]], "Ti": [[0.3, 0.86, 0.93], [5.2, 5.34, 6.7], [2.62, 10.6, 9.83], [0.13, 9.58, 5.19], [0.41, 7.43, 3.15], [8.29, 9.9, 8.9], [7.26, 5.86, 9.21], [3.61, 8.26, 2.31], [3.11, 7.51, 5.39], [9.03, 9.91, 2.09], [7.75, 0.61, 5.83], [10.62, 1.65, 8.75], [1.71, 6.61, 0.46], [4.88, 4.92, 3.06], [9.7, 7.76, 10.51], [3.72, 0.56, 1.66], [2.2, 0.48, 6.54], [8.5, 8.03, 6.53], [0.45, 5.45, 5.81], [6.32, 9.5, 0.26], [4.69, 0.11, 4.68], [3.11, 3.61, 5.4]]}}, "density": {"method": "The volume that VASP's r²SCAN+rVV10 gave after the learned potential's quench.", "known_error": "It was 4% from the measured density (root mean square) in 45 oxide glasses and dense films.", "g_per_cm3": 5.19}, "thermal_conductivity": {"method": "Calculated by the harmonic theory of Allen and Feldman, in r²SCAN+rVV10 without spin, by our plane-wave PAW DFT code. That relaxed the cell's atoms again at its volume, to 0.003 eV/Å, and found its force constants by perturbation theory, at 500 eV and Γ. They were interpolated to 4×4×4 wavevectors, with the long-ranged forces of the Born charges. A mode's diffusivity sums its couplings to the others by the heat flux, and we gave that sum's delta function a Gaussian's standard deviation of 1.1 meV, which is four spacings of the lower half of the modes. The modes have Bose–Einstein statistics, and the structure is frozen at every temperature. Anharmonicity, the long free paths of sound waves, any electrons' heat and a film's interfaces are left out.", "known_error": "It usually reads low, and it failed its check on films. For about 55 bulk oxide glasses at room temperature, it gave a median 0.8 of the measured value, and 0.65 to 1.1 for eight in ten. About a quarter of those were measured as diffusivities, which we multiplied by our own heat capacities. For 19 oxide and nitride films the median was 0.8 too, but that range was 0.5 to 1.6, and it predicted the changes between one laboratory's films no better than assuming none. In–Zn and In–Ga–Zn oxides read 0.45 to 0.75, and no oxide of Hf or Zr could be checked. Other temperatures are nearly unchecked, and the cold values can be much lower still, as Si₃N₄'s was at 100 K.", "at_300_k_w_per_m_k": 0.965, "along_x_y_and_z_at_300_k_w_per_m_k": [0.998, 0.915, 0.982], "by_temperature_w_per_m_k": {"100 K": 0.444, "150 K": 0.646, "200 K": 0.791, "250 K": 0.893, "300 K": 0.965, "400 K": 1.06, "500 K": 1.11, "600 K": 1.14}}, "dielectric_response": {"method": "Perturbation theory in r²SCAN+rVV10 by our DFT code, on a shifted 2×2×2 mesh, with the ions' part from the harmonic modes at Γ. One soft mode can dominate that part in a cell.", "known_error": "These weren't themselves checked against measurements. In 356 oxide cells both constants were a median 2% above those of a method in VASP, whose static constant erred by about 25% against measured oxides. That one was 1.6 to 1.8 times too high for five of nine films with much La or Zr, and only 0.4 to 0.6 of the four highest measured constants, those of Nb₂O₅, SrTa₂O₆, LaLuO₃ and a bismuth borate.", "electronic_dielectric_constant": 5.52, "static_dielectric_constant": 36.6, "mean_born_charges_e": {"Nb": 6.67, "O": -2.71, "Pb": 3.44, "Ti": 5.25}}, "run_times": ["r²SCAN+rVV10 relaxation, perturbation theory with a field and Allen–Feldman sums in our DFT code (99 atoms): 591 s on 16 vCPUs (AMD EPYC)."]}